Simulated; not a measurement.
{"formula": "RbK2PuF6", "space_group": "P2_1/c", "property": "relaxed structure and formation energy", "method": {"name": "r²SCAN+U (U = 1 eV on Pu)", "program": "dft", "known_error": "On 18 oxides and halides of Np and Pu in our tests, each left out of the fit of its elements' energies, it missed measured formation enthalpies by 0.04 eV per atom on average, but, partly against estimated enthalpies, it put some halides 0.05 to 0.27 too low."}, "notes": ["A learned potential took the relaxation's first steps, and DFT finished it. No distortion of lower symmetry was looked for, except any that an order of spins or orbitals brings, so the crystal may be unstable against one.", "The values with spin–orbit coupling rest on a further run, with no atom moved and the spins started along c. All the others leave it out.", "The hull is built from a list of measured and predicted phases of these elements, in the same method. Most of those were relaxed by a learned potential and then loosely by DFT, which in a few left the potential's cell as it was.", "The energies of the metals with a U, and of O₂, F₂ and Cl₂, each have a shift that is fitted to measured formation enthalpies.", "The density takes Pu's mass number as 244.", "A label such as F1 counts that element's sites, in the structure's order.", "The formation energy is relative to bcc Rb, bcc K, Pu's fitted energy and F₂'s fitted energy.", "Our list of phases has no other structure of this formula, so none was compared.", "The moments on plutonium are the spins alone, without the orbital moment, which opposes the spin and is usually as large or larger. The real moments on plutonium, and their order, may be quite different, or they may vanish. With five 5f electrons plutonium's real moment is about 1 μB at most, and with six it is zero, so a larger spin here doesn't mean a larger real moment.", "Plutonium has no stable isotope, so this crystal is radioactive.", "The formation energy isn't corrected for spin–orbit coupling.", "In our tests on NpO₂ and PuO₂, the gap in r²SCAN+U was 0.9 to 1.4 eV too narrow (against the measured gaps in McCleskey et al., J. Appl. Phys. 113, 013515, 2013).", "With spin–orbit coupling a gap in r²SCAN+U is usually too narrow, so it needn't be nearer the real one than the gap without.", "r²SCAN+U can choose the wrong magnetic order, or give one to a crystal that really has none."], "caution": "Some of these results are doubtful; see the notes after them.", "values": {"formation_energy_eV_per_atom": -3.423, "energy_above_hull_meV_per_atom": 44, "band_gap_eV": 2.2, "gap_is_direct": true, "least_direct_gap_eV": 2.2, "density_g_per_cm3": 4.22, "volume_Å3_per_atom": 20.53, "magnetic_order": "ferromagnetic", "kind_of_order_is_decided_in_this_method": false, "net_moment_μB_per_formula_unit": 5.0, "band_gap_with_spin_orbit_eV": 1.74, "dimensions_of_bonding": 3, "is_polar": false, "nearest_neighbours_Å": {"Pu–F": 2.27, "K–F": 2.6, "Rb–F": 2.68}, "neighbours": {"Rb": "6 F (2 at 2.68, 2 at 2.85 and 2 at 2.86 Å) [RbF₆ octahedron, angles 73 to 107°]", "K": "6 F at 2.60 to 2.81 Å", "Pu": "6 F (2 at 2.27, 2 at 2.28 and 2 at 2.33 Å) [PuF₆ octahedron, angles 83 to 97°]", "F1": "1 Pu at 2.27 Å, 2 K at 2.60 and 2.79 Å and 1 Rb at 2.68 Å", "F2": "1 Pu at 2.33 Å, 2 K at 2.66 and 2.81 Å and 1 Rb at 2.85 Å", "F3": "1 Pu at 2.28 Å, 2 K at 2.64 and 2.66 Å and 1 Rb at 2.86 Å"}, "shortest_distances_of_other_pairs_Å": {"Rb–K": 3.73, "K–Pu": 3.89}, "lowest_mixture_of_other_formulas": [{"formula": "Rb2PuF5", "space_group": "Pnma", "share_of_atoms": 0.4, "formation_energy_eV_per_atom": -3.592, "structure_is_from": "Alexandria"}, {"formula": "KF", "space_group": "Fm-3m", "share_of_atoms": 0.3, "formation_energy_eV_per_atom": -2.939, "structure_is_from": "the Materials Project"}, {"formula": "KPuF4", "space_group": "Pnma", "share_of_atoms": 0.3, "formation_energy_eV_per_atom": -3.829, "structure_is_by_analogy": true}], "energy_above_that_mixture_meV_per_atom": 44}, "structure": {"cell": {"a": 6.558, "b": 6.811, "c": 11.082, "beta": 123.96}, "sites": [["Rb", "2a", 0, 0, 0], ["K", "4e", 0.2131, 0.044, 0.7252], ["Pu", "2d", 0.5, 0, 0.5], ["F", "4e", 0.1688, 0.1576, 0.4693], ["F", "4e", 0.2238, 0.7392, 0.3944], ["F", "4e", 0.4179, 0.1043, 0.2813]], "relaxed_in": "r²SCAN+U (U = 1 eV on Pu)", "before_relaxation": {"source": "a calculated one from the Alexandria database", "space_group": "P2_1/c", "cell": {"a": 6.632, "b": 6.857, "c": 11.313, "beta": 123.79}, "sites": [["Rb", "2a", 0, 0, 0], ["K", "4e", 0.2157, 0.0418, 0.7262], ["Pu", "2d", 0.5, 0, 0.5], ["F", "4e", 0.1689, 0.1588, 0.466], ["F", "4e", 0.2324, 0.7381, 0.3994], ["F", "4e", 0.4122, 0.0985, 0.2827]]}}, "notes_on_the_results": {"notes": ["The lowest orders that were compared lie within 1 meV per magnetic atom of each other, so in this method the crystal would order only below about 10 K, if at all, unless other pairs of spins couple more strongly.", "The magnetic order is undecided, since the lowest states are too close to rank with confidence.", "Occupations of the f shells' natural orbitals, out of 1 for each spin, with U = 1 eV on Pu: Pu, majority 1.00, 0.99 × 4, 0.06 × 2 and minority 0.05, 0.04, 0.03, 0.02 × 2, 0.01, 0.00. These 5f orbitals are found without spin–orbit coupling, which would mix them, so the real states are combinations of them.", "The electrons with a U may settle in several states, and this is the lowest that a search found in this cell.", "The band gap is direct, at Γ. Both edges of the gap belong to the majority spin."]}, "run_times": {"relaxation_and_ground_state": ["The learned potential PET-OMat, first guess at the structure, which DFT may not use (20 atoms): 18 s on 4 vCPUs (AMD EPYC).", "r²SCAN+U single point, 8 runs (20 atoms, spin-polarised): from 35 s (18 k-points, light settings) to 12 min (24 k-points) on 4 vCPUs (Intel Xeon), summing to 22 min.", "r²SCAN+U single point, 9 runs (spin-polarised): from 26 s (40 atoms, 12 k-points, light settings) to 1.9 min (20 atoms, 96 k-points) on 16 vCPUs, summing to 11 min.", "r²SCAN+U search for the lowest filling of the orbitals, 2 runs (20 atoms, 8 k-points, spin-polarised, light settings): 33 to 64 s each on 4 vCPUs (Intel Xeon).", "r²SCAN+U relaxation (20 atoms, 24 k-points, spin-polarised, 7 steps): 3.1 min on 16 vCPUs (Intel Xeon).", "r²SCAN+U single point with band energies, 3 runs (20 atoms, spin-polarised): from 22 s (18 k-points, bands at 15 k-points) to 2.2 min (96 k-points, bands at 78 k-points) on 16 vCPUs, summing to 4.0 min.", "r²SCAN+U+SOC single point with band energies, 2 runs (20 atoms, 18 k-points): 4.0 min (bands at 15 k-points) and 13 min (with a search for the band edges over many further k-points) on 16 vCPUs (Intel Xeon).", "Together these used 11 vCPU-hours."]}}